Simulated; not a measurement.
{"material": "amorphous Zr₄₅Hf₃₆Mg₁₉ oxide", "family": "amorphous high-κ oxides", "design": {"base": "Zr", "second": "Hf", "second_percent": 36, "third": "Mg", "third_percent": 19, "fourth": null, "fourth_percent": 0, "nitrogen": 0}, "nominal_atomic_percent": {"Hf": 12.81, "Mg": 6.76, "O": 64.41, "Zr": 16.01}, "method": "One cell of this glass, which learned potentials quenched from the melt and DFT then relaxed. One cell's values scatter about the glass's. Springs kept the hot anions from pairing. So fast a quench leaves more disorder than a real glass has, and the composition may really crystallise or unmix. VASP then calculated the cells in r²SCAN+rVV10 at one k-point, without spin. A cell counts as relaxed if no force is over 0.15 eV/Å. A learned potential proposes how the ions follow a strain or a field, and directions in which it slides are pinned. That can leave one cell's modulus a fifth too high. The moduli are Voigt's averages, an upper bound. Neighbours are counted within 1.32 times the cation's usual distance to its three nearest anions, and their means are over the cations. The mean bond length averages each kind of bond's median. The formation energy is from the elements' crystals and molecules, whose runs had their own cutoff and k-meshes, with no correction. The electrons' responses are plain r²SCAN's. The spectrum is of independent electrons on a finer mesh, with the empty bands raised by HSE06's shift. Tauc's line is fitted where α is 30,000 to 200,000 per cm, and no gap is given where it ends well below the cells' lowest transitions. The index is at 633 nm, from ε∞ in a finite field, with that spectrum's dispersion.", "check_against_measurements": {"summary": "Against measurements on dense films and bulk glasses of oxides and oxynitrides, this method's mean error, and its root-mean-square error in a change, were: density 1% low and 5% (45 cases); Young's modulus 18% low and 21% (29 cases); index 1% high and 3% (34 cases); dielectric constant κ 3% low and 37% (76 cases); Tauc gap 13% low and 23% (31 cases, and 1 with no value). Over amorphous materials of all sorts, they were 1% high and 2% for 50 bond lengths, and 1% high and 13% for 53 coordination numbers. No formation energy or thermal conductivity was compared.", "properties": {"density": {"bar": "met", "least_change_taken_as_resolved": "12%"}, "Young's modulus": {"bar": "missed, with an error in a change of 21% (23% among films), against a bar of 11% and 64% for predicting no change", "least_change_taken_as_resolved": "26%"}, "refractive index": {"bar": "missed, with an error in a change of 4.1% among films, against a bar of 3.5% and 19% for predicting no change", "least_change_taken_as_resolved": "7%"}, "dielectric constant κ": {"bar": "missed, with an error in a change of 37% (45% among films), against a bar of 15% and 90% for predicting no change", "least_change_taken_as_resolved": "57%"}, "Tauc gap": {"bar": "missed, with an error in a change of 23%, against a bar of 9% and 39% for predicting no change", "least_change_taken_as_resolved": "26%"}, "mean bond length": {"bar": "missed, with an error in a change of 2.7% among films, against a bar of 2% and 22% for predicting no change", "least_change_taken_as_resolved": "4%"}, "mean coordination number": {"bar": "missed, with an error in a change of 13% (15% among films), against a bar of 10% and 69% for predicting no change", "least_change_taken_as_resolved": "17%"}}}, "known_limit": "In the comparison with measurements, five of nine films with much La or Zr had a calculated κ of 1.6 to 1.8 times the measured one, though two of LaLuO₃ had a third too little. So a rise in κ that comes from adding either may not be real.", "atoms_in_the_cell": {"Hf": 13, "Mg": 7, "O": 65, "Zr": 16}, "density_g_per_cm3": 6.578, "youngs_modulus_gpa": 137.557, "mean_coordination": 6.0, "mean_bond_length_angstrom": 2.094, "formation_energy_ev_per_atom": -3.583, "static_dielectric_constant": 20.628, "refractive_index": 2.063, "tauc_gap_ev": 5.284, "bulk_modulus_gpa": 119.559, "shear_modulus_gpa": 52.573, "electronic_dielectric_constant": 4.124, "hse06_gap_between_levels_at_gamma_ev": 5.222, "failures": [], "structure_from_the_learned_potential": {"cubic_cell_side_angstrom": 10.839, "positions_angstrom": {"Hf": [[6.065, 9.129, 7.747], [10.048, 4.165, 10.557], [5.14, 7.618, 0.349], [7.393, 4.249, 4.804], [4.999, 4.269, 2.237], [4.944, 1.564, 4.349], [8.63, 3.676, 7.706], [0.009, 5.443, 5.296], [7.48, 1.203, 2.426], [7.745, 1.286, 9.522], [1.472, 5.385, 8.465], [5.039, 2.176, 7.921], [8.205, 6.513, 2.578]], "Mg": [[7.236, 5.444, 10.626], [2.575, 6.66, 3.004], [2.385, 2.088, 10.485], [5.73, 5.793, 7.658], [10.448, 1.582, 1.198], [2.042, 0.561, 4.334], [2.772, 8.07, 9.135]], "O": [[9.625, 8.262, 10.551], [4.395, 6.139, 1.429], [8.552, 10.304, 1.912], [3.309, 2.407, 6.767], [9.5, 3.773, 5.803], [6.902, 2.82, 8.56], [3.242, 4.847, 3.486], [6.766, 5.076, 3.024], [7.769, 9.578, 6.505], [4.171, 5.929, 6.233], [9.949, 6.699, 6.666], [6.755, 0.782, 0.445], [6.315, 8.982, 9.908], [0.248, 10.695, 0.688], [9.384, 0.346, 4.439], [5.866, 1.287, 6.197], [8.514, 4.799, 9.344], [7.153, 7.228, 0.939], [1.376, 6.813, 4.813], [9.175, 2.28, 10.455], [8.69, 1.547, 7.435], [9.092, 2.309, 2.383], [1.161, 0.966, 8.995], [2.344, 3.675, 9.12], [10.613, 9.584, 7.63], [9.811, 7.773, 2.283], [5.975, 0.264, 8.646], [6.627, 0.125, 3.955], [3.969, 7.801, 3.916], [0.759, 3.02, 0.563], [3.388, 3.543, 1.03], [1.142, 10.015, 3.137], [5.279, 9.07, 5.784], [4.239, 8.403, 7.924], [7.844, 2.351, 4.522], [0.344, 4.104, 3.851], [1.882, 7.916, 1.705], [3.754, 9.05, 10.625], [4.784, 4.158, 8.251], [1.509, 4.501, 6.492], [4.187, 1.677, 9.657], [8.707, 10.391, 9.626], [1.121, 5.48, 1.737], [9.098, 5.338, 1.093], [7.243, 4.817, 6.676], [2.171, 9.423, 5.794], [8.84, 5.857, 4.434], [5.593, 6.25, 9.712], [5.885, 4.154, 0.449], [1.813, 7.24, 7.521], [9.851, 8.617, 4.936], [5.365, 3.692, 4.894], [6.932, 7.355, 7.346], [0.726, 1.613, 5.736], [10.672, 3.683, 8.376], [3.115, 2.424, 4.082], [3.98, 10.727, 3.875], [3.23, 0.548, 0.857], [5.594, 9.327, 1.605], [5.728, 2.286, 2.607], [0.204, 5.844, 9.914], [1.253, 8.726, 10.204], [0.782, 1.777, 2.922], [2.908, 6.174, 9.696], [7.243, 7.897, 3.928]], "Zr": [[10.741, 10.073, 9.496], [8.227, 7.598, 5.801], [4.17, 4.628, 10.118], [0.314, 7.072, 0.747], [7.99, 9.124, 0.303], [4.913, 10.807, 10.662], [3.438, 4.209, 5.447], [1.312, 2.331, 7.522], [10.072, 9.63, 3.236], [0.557, 8.404, 6.314], [7.825, 0.6, 5.843], [5.393, 9.178, 3.689], [1.993, 9.834, 1.172], [1.742, 3.603, 2.375], [3.555, 7.914, 5.957], [10.183, 2.317, 4.297]]}}, "structure_relaxed_by_dft": {"cubic_cell_side_angstrom": 10.8, "positions_angstrom": {"Hf": [[6.035, 9.121, 7.715], [10.012, 4.15, 10.531], [5.095, 7.583, 0.319], [7.37, 4.224, 4.784], [4.984, 4.254, 2.203], [4.93, 1.539, 4.346], [8.607, 3.686, 7.676], [0.015, 5.419, 5.265], [7.458, 1.21, 2.427], [7.708, 1.298, 9.48], [1.465, 5.375, 8.427], [5.016, 2.161, 7.876], [8.169, 6.482, 2.565]], "Mg": [[7.211, 5.441, 10.579], [2.578, 6.626, 2.986], [2.372, 2.081, 10.447], [5.706, 5.781, 7.623], [10.413, 1.578, 1.188], [2.044, 0.53, 4.33], [2.744, 8.06, 9.096]], "O": [[9.566, 8.23, 10.498], [4.371, 6.112, 1.42], [8.513, 10.268, 1.909], [3.289, 2.359, 6.738], [9.466, 3.755, 5.768], [6.872, 2.835, 8.504], [3.258, 4.821, 3.48], [6.728, 5.05, 3.029], [7.752, 9.528, 6.495], [4.167, 5.932, 6.198], [9.924, 6.655, 6.661], [6.73, 0.799, 0.455], [6.268, 8.95, 9.86], [0.226, 10.642, 0.7], [9.359, 0.337, 4.417], [5.849, 1.219, 6.19], [8.49, 4.802, 9.311], [7.104, 7.19, 0.934], [1.387, 6.788, 4.795], [9.148, 2.269, 10.409], [8.662, 1.551, 7.419], [9.068, 2.32, 2.367], [1.158, 0.949, 8.986], [2.332, 3.658, 9.081], [10.562, 9.585, 7.586], [9.773, 7.737, 2.277], [5.944, 0.281, 8.637], [6.609, 0.123, 3.941], [3.961, 7.769, 3.883], [0.764, 3.005, 0.556], [3.38, 3.528, 1.009], [1.143, 9.96, 3.132], [5.27, 9.033, 5.753], [4.196, 8.427, 7.893], [7.813, 2.326, 4.499], [0.355, 4.089, 3.828], [1.89, 7.882, 1.698], [3.716, 9.032, 10.6], [4.749, 4.146, 8.167], [1.51, 4.48, 6.468], [4.179, 1.715, 9.63], [8.642, 10.351, 9.583], [1.113, 5.448, 1.726], [9.048, 5.304, 1.102], [7.256, 4.874, 6.638], [2.153, 9.42, 5.767], [8.829, 5.826, 4.406], [5.569, 6.219, 9.663], [5.877, 4.13, 0.426], [1.802, 7.225, 7.49], [9.8, 8.569, 4.924], [5.368, 3.637, 4.971], [6.894, 7.343, 7.362], [0.725, 1.603, 5.715], [10.635, 3.68, 8.347], [3.108, 2.417, 4.071], [3.968, 10.671, 3.843], [3.215, 0.571, 0.863], [5.604, 9.293, 1.577], [5.709, 2.295, 2.616], [0.209, 5.821, 9.886], [1.231, 8.677, 10.174], [0.791, 1.755, 2.902], [2.908, 6.164, 9.654], [7.215, 7.858, 3.921]], "Zr": [[10.666, 10.012, 9.476], [8.187, 7.531, 5.811], [4.146, 4.589, 10.056], [0.318, 7.053, 0.742], [7.925, 9.093, 0.308], [4.893, 10.784, 10.631], [3.434, 4.19, 5.445], [1.305, 2.307, 7.509], [10.03, 9.587, 3.218], [0.548, 8.386, 6.29], [7.818, 0.582, 5.83], [5.399, 9.124, 3.664], [1.992, 9.804, 1.178], [1.748, 3.578, 2.364], [3.538, 7.899, 5.927], [10.162, 2.306, 4.28]]}}, "run_times": ["melt and quench on the learned potential PET-MAD-S 1.6 (with VASP's single points, to correct its pressure), 6 runs (98 to 101 atoms): 3,524 to 5,427 s each on 4 vCPUs (Intel Xeon).", "r²SCAN+rVV10 relaxation in VASP, 6 runs (98 to 101 atoms): 372 to 812 s each on 16 vCPUs (AMD EPYC, Intel Xeon).", "r²SCAN response to a field in VASP, 4 runs (99 to 101 atoms): 881 to 2,094 s each on 16 vCPUs (AMD EPYC, Intel Xeon).", "r²SCAN+rVV10 force constants in VASP, 4 runs (99 to 101 atoms): 530 to 881 s each on 16 vCPUs (AMD EPYC).", "r²SCAN+rVV10 elastic constants in VASP, 5 runs (98 to 101 atoms): 784 to 1,961 s each on 16 vCPUs (AMD EPYC, Intel Xeon).", "HSE06 levels in VASP, 4 runs (99 to 101 atoms): 182 to 380 s each on 16 vCPUs (AMD EPYC, Intel Xeon).", "r²SCAN optical spectrum in VASP, 4 runs (99 to 101 atoms): 463 to 851 s each on 16 vCPUs (AMD EPYC, Intel Xeon).", "r²SCAN+rVV10 elastic constants in VASP, with no result: 1,221 s on 16 vCPUs (AMD EPYC)."]}